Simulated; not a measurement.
{"formula": "CuGaTe2", "space_group": "I-42d", "property": "the gap in a hybrid whose share of exact exchange follows the crystal's screening", "method": {"name": "a dielectric-dependent hybrid, starting from the crystal as relaxed in r²SCAN+rVV10", "program": "dft", "run_in": "DD-r²SCANH with spin–orbit coupling", "in_general": "DD-r²SCANH is r²SCAN with a share 1/ε∞ of exact exchange at every range. Elements beyond Ni bring spin–orbit coupling, except beside some lanthanides. Zero-point motion, narrowing wide gaps by up to 1 eV, is omitted. Allowing for both, over 39 solids (Riemelmoser et al., 2026, Nat. Commun. 17, 8323) its mean error was 0.1 eV for gaps under 4.5 eV and 0.4 above. HSE06 rivals it only below 2 eV. The DFT code gives the permittivity and the levels, and our own scripts find the band edges among them.", "caveats": ["This hybrid has no fitted number, but its authors chose r²SCAN as its base by agreement with measured band gaps, and this crystal may have been among those compared."]}, "values": {"band_gap_by_DD-r²SCANH_in_eV": 1.07, "excess_of_the_least_direct_gap_over_the_band_gap_by_DD-r²SCANH_in_eV": 0, "electronic_permittivity_by_r²SCAN": 11.56}, "structure": {"cell": {"a": 6.002, "c": 11.954}, "sites": [["Cu", "4a", 0, 0, 0], ["Ga", "4b", 0, 0, 0.5], ["Te", "8d", 0.2382, 0.25, 0.125]], "relaxed_in": "r²SCAN+rVV10", "starting_structure": "a calculated one from the Materials Project"}, "notes_on_the_results": {"notes": ["The DFT code calculated the crystal as relaxed in r²SCAN+rVV10, with no atom moved, in the dielectric-dependent hybrid DD-r²SCANH, which here is r²SCAN with 8.7% exact exchange at every range.", "That share is the inverse of the electronic permittivity, which by perturbation theory in r²SCAN is 11.6, the mean of the principal values 11.6, 11.6 and 11.6.", "Band gap in DD-r²SCANH, with spin–orbit coupling: 1.07 eV, direct, at Γ. Without the coupling the band gap is 1.28 eV."]}, "run_times": {"this_calculation": ["r²SCAN DFPT permittivity and Born charges with their ground state (8 atoms, 200 k-points, 800-point k-mesh for the field's response in a reduced basis): 7.7 min on 16 vCPUs (Intel Xeon).", "r²SCAN DFPT permittivity and Born charges with their ground state (8 atoms, 800 k-points, 1,920-point k-mesh for the field's response in a reduced basis): 20 min on 32 vCPUs (AMD EPYC).", "r²SCAN-based global hybrid single point (8 atoms, 75 k-points): 40 s on 16 vCPUs (Intel Xeon).", "r²SCAN-based global hybrid single point with band energies (8 atoms, 75 k-points, bands at 3 k-points): 72 s on 16 vCPUs (AMD EPYC).", "r²SCAN+SOC single point with band energies (8 atoms, 75 k-points, with a search for the band edges over many further k-points): 45 s on 16 vCPUs (AMD EPYC).", "r²SCAN-based global hybrid+SOC single point (8 atoms, 75 k-points): 6.7 min on 16 vCPUs (Intel Xeon).", "Together these used 15 vCPU-hours."]}}